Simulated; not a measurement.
{"formula": "KLiAgPS4", "space_group": "I-4", "property": "Bader charges", "method": {"name": "r²SCAN, with Bader's analysis of the density", "program": "our DFT code", "known_error": "In our tests on over 100 crystals, our DFT code's and VASP's mean charges of an element differed by 0.01 e in the median, and by about 0.3 e at most, in perchlorates, where our DFT code's match a calculation with all the electrons."}, "notes": ["A Bader charge is not an oxidation state: in a salt it's usually smaller, and in an alloy it also counts how the atoms share the space.", "Our own script averages the atoms' charges, and gives any maximum of the density on a bond between two like atoms of a non-metal or metalloid to those atoms.", "The remaining notes are on the crystal's structure and ground state.", "r²SCAN puts Cu's and Ag's filled d levels too high, so such a compound's gap is typically 0.6 to 1.1 eV too narrow, and can close."], "structure": {"cell": {"a": 6.55, "c": 8.207}, "sites": [["K", "2a", 0, 0, 0], ["Li", "2c", 0, 0.5, 0.25], ["Ag", "2d", 0, 0.5, 0.75], ["P", "2b", 0, 0, 0.5], ["S", "8g", 0.176, 0.1887, 0.3579]], "relaxed_in": "r²SCAN", "starting_structure": "a calculated one from the Open Quantum Materials Database"}, "values": {"mean_charges_e": {"K": 0.83, "Li": 0.9, "Ag": 0.44, "P": 1.56, "S": -0.93}, "mean_basin_volumes_Å3": {"K": 19.8, "Li": 4.0, "Ag": 22.6, "P": 10.3, "S": 29.8}}, "ground_state": {"method": "r²SCAN", "program": "our DFT code", "energy_above_hull_meV_per_atom": 0, "magnetic_order": "none"}, "run_times": {"this_property": ["Our DFT code, r²SCAN single point with Bader charges (8 atoms, 6×6×6 k-mesh): 20 s on 4 vCPUs (Intel Xeon)."]}}